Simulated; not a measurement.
{"step": "AlH(CH3)2F* + RuF4* → Al(CH3)2F* + RuHF4*", "face": "RuAl(110)", "about": "Part of a network of reactions for the thermal atomic layer deposition of RuAl on itself. The slab was cut from the crystal at rev-vdW-DF2's lattice (a = 2.993 Å), and is 6.3 Å thick, with its lowest 50% of atoms held and Al and Ru outermost. In rev-vdW-DF2 its surface energy is 42% above that of the lowest face that was tried, (100), at chemical potentials midway between those of the film's equilibria with its two neighbouring solids. In rev-vdW-DF2's tests of this slab with Cl, CO and an adatom, a finer k-mesh than the energies' moved an energy of adsorption by up to 0.007 eV (0.4%), a wider cell (where the site was the same) by 0.01 eV (0.6%), and more held layers by 0.05 eV (2.7%), where the percentages are of those energies' mean size. The clean slab has no moment in rev-vdW-DF2, but r²SCAN+rVV10 has a magnetic state that is 1 meV an atom lower, which isn't used.", "method": "Plane-wave PAW DFT in our DFT code. rev-vdW-DF2 made the structures and vibrations, from starts that learned potentials proposed, and r²SCAN+rVV10, optB88-vdW and RPBE are single points on those structures. optB88-vdW is close kin to rev-vdW-DF2, so their agreement shows little, and RPBE has no dispersion, so it binds large fragments too weakly. A star marks what is adsorbed. Each fragment is alone in its cell on a clean face, where a film that grows is crowded and rough. Energies are electronic, with no zero-point energy unless they say so. The slab is Al32Ru32, with its lowest 32 atoms held, in a cell of 1.01 nm² by 25 Å, with a dipole correction. Its k-mesh is 2×2 shifted for structures and 3×3 for energies, which are extrapolated from a Gaussian smearing of 0.2 eV. Each energy had a search for lower electronic states. rev-vdW-DF2's also tested for a magnet, and the other methods have spin only where it found one. Reactants and products are each at their lowest found, and apart, from runs that aren't among those timed here.", "search": "The learned potential PET-MAD began 36 scans and 80 guesses with the bonds half made, and refined the lowest.", "known_errors": ["Against 9 binding energies of H, O and small molecules on Ru, Rh and Ir, derived from measurements, the mean absolute error was 0.33 eV (29% of the mean size) in rev-vdW-DF2, 0.49 (43%) in r²SCAN+rVV10, 0.33 (29%) in optB88-vdW and 0.29 (25%) in RPBE. In rev-vdW-DF2, all of them were too strong. RPBE's error is mostly that of NH₃ and two alkanes, which it binds too weakly or not at all. In rev-vdW-DF2, 7 differences between them of over 0.2 eV (0.61 on average) were 25% off, and 100% had the right sign. So rev-vdW-DF2 missed our pass mark (0.2 eV and 25%, with differences under 50% off and 85% right in sign). Trends between faces are barely tested. No measured case had a halogen, a precursor or a large ligand, or was on Mo or a compound.", "In all 26 whole reactions that were checked against tabulated enthalpies (of metal halides, carbonyls and RuO₄), all four methods put the way from the gaseous precursor to the film too far uphill, by a mean 1.6 to 1.9 eV a molecule (47% to 57% of the mean size). Their spread doesn't show this error, and how it's shared among the steps is unknown.", "A random 162 steps were searched again on PET-MAD alone, about three times as hard and from another seed. In rev-vdW-DF2 its top was over 0.1 eV lower (about 14% of a typical barrier) in 24, and that much higher in 11. Only 10 of the lower ones were converged saddles that lead to the products, and those were at most 0.5 eV lower.", "As a test of the program alone, VASP made r²SCAN+rVV10 single points on the same structures for 1099 steps of smaller fragments without spin. Its barriers differed from our DFT code's by a mean 0.004 eV (0.6% of their mean size), and by at most 0.03."], "outcome": "Its barrier is unknown, which doesn't show that the step is slow. The search with the potential found no path from these reactants to these products.", "reaction_energy_eV": {"rev-vdW-DF2": 0.05, "r²SCAN+rVV10": 0.08, "optB88-vdW": 0.21, "RPBE": -0.07, "range": "0.28 eV, 273% of their mean size (0.16 eV without RPBE)", "signs": "differ, but only by RPBE's"}, "notes_on_the_results": {"doubts": ["RuF4* has a moment, but r²SCAN+rVV10 would make the whole slab a magnet. So that method ran without spin, and its energy includes rev-vdW-DF2's change with spin, of -0.00 eV."]}, "run_times": ["a search for a fragment's poses with the learned potential PET-MAD (75 atoms): 470 s on 16 vCPUs (Intel Xeon).", "a search for a step's saddles with the learned potential PET-MAD (80 atoms): 3,340 s on 16 vCPUs (Intel Xeon)."]}